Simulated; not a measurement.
{"material": "amorphous SiO₂/largely crystalline HfO₂ with an oxide layer of B, at 10.9×10¹⁴ cations/cm²", "family": "thinner and thicker dipole layers between amorphous silica and largely crystalline hafnia", "design": {"dopant": "B", "codopant": null, "share": 50, "cations": 12}, "added_cations_1e14_per_cm2": {"B": 10.88}, "method": "Learned potentials made this structure. NEP89 quenched the two films, and PET-MAD relaxed them, and then, with every mass set to 25 u, melted the middle of the stack at 5000 K, held it at 3200 K for 4.5 ps, cooled it to 1400 K in 9 ps and then to 100 K, and relaxed it. r²SCAN at 500 eV (PAW, Γ point, dipole correction) then relaxed it for up to 12 steps, towards 0.12 eV/Å. Atoms tagged 0 stayed where the potentials put them, and those tagged 2 moved as one body. The undoped stacks' and crystalline oxides' values were calculated beforehand in the DFT code, with the same PAW files. A threshold shift is the vacuum step of a blank, which is the same stack with a layer of HfO₂, less this stack's. The blank's layer has as many cations as this one. What HSE06 adds to the blank is taken from a blank with eight. No cell was tested for whether bonds still join the silica to the hafnia.", "check_against_measurements": "At this dose the method failed its check. With La, Al and Y, mean shifts from the blank were 0.37 V off, where predicting no shift gives 0.29, though the three came out in the measured order. From the stack with no layer, which wasn't the check's zero, they were 0.20 V off. The measured values were interpolated or scaled from other doses, and the other elements and quantities are unchecked at this one. No measured shift was compared for B.", "limits": "There is no silicon channel, gate metal or fixed charge, and the layer was put at the interface by hand. The potentials have no explicit long-range electrostatics. PET-MAD's energies favour large dipoles more than r²SCAN's do, so it probably exaggerates differences between layers. The slab's free faces can set its gap. The melt's height is fixed by an assumed volume for each oxide, which the added thickness mostly repeats.", "note": "This is one small glass. Its step scatters from glass to glass by 0.6 to 1.2 V, depending on the layer, so only the mean of many is a prediction. A state's shares are as the DFT code divides it among the atoms, and another division would give other shares.", "zero_of_the_shifts": "The blank only adds HfO₂ to HfO₂, which should shift nothing, yet its vacuum step lies 0.41 ± 0.05 V from that of the stack with no layer, for an unknown cause. So the zero of these shifts is unsure by about that much, and those from the blank were mostly more negative than the measured ones. This layer's mean shift is negative from the blank and positive from the stack with no layer, so the calculation doesn't show which way it moves a threshold.", "threshold_shift_of_all_cells_V": {"mean": -0.184, "standard_error": 0.105, "cells": 127, "mean_from_the_stack_with_no_layer": 0.22}, "r2SCAN": {"vacuum_step_hafnia_less_silica_eV": 0.126, "slab_gap_eV": 4.064, "highest_filled_state_shares": {"O": 0.95, "Si": 0.0, "Hf": 0.05, "B": 0.0}, "lowest_empty_state_shares": {"O": 0.69, "Si": 0.29, "Hf": 0.0, "B": 0.02}, "threshold_shift_V": -1.484, "largest_force_left_eV_per_angstrom": 0.752, "dopants": {"B": {"effective_coordination_number": 2.92, "oxygen_bond_angstrom": 1.368, "share_of_its_oxygens_on_Si": 0.26, "share_of_its_oxygens_on_Hf": 0.41}}, "Si_O_Si_bridges": 45, "oxygens_on_one_Si": 6, "O_O_bonds": 0}, "structure_from_the_learned_potentials": {"cell_angstrom": [10.5, 10.5, 30.0], "elements": "O Si O Si O O O Si Si Si Si O O O O O O O Si O O O O O O O O Si Si O O O Si Si Si Si O O O O O Si O Si Si O O Si O O O Si Si Si O O Si O O O O O O O O O O Si Si O O Si O O O O Hf O Hf O Hf O O O O O O O Hf O O O O Hf O Hf Hf Hf Hf Hf O O O O O O O O Hf Hf O O O O O O O O Hf Hf O O Hf O Hf O O Hf O Hf O Hf O O Hf O Hf O Hf Hf O Hf O O O B O O O O O B O O B B B O O O B O B O O B O O B O B B B O", "tags": "111000110111011110001100110111010010110011110001111000000001000001000001122112111111121221121221221122221211112111222112122222222112112122121122111111111111111111111111111111", "positions_angstrom": [[8.527, 6.26, 12.199], [3.218, 2.274, 12.265], [6.604, 2.513, 10.136], [8.991, 2.382, 6.582], [5.299, 9.043, 7.481], [9.316, 6.219, 5.496], [2.988, 1.346, 13.558], [9.19, 0.691, 11.786], [4.609, 7.704, 8.064], [1.997, 4.859, 11.654], [6.233, 2.65, 11.711], [2.699, 1.556, 10.916], [9.418, 9.768, 7.844], [1.375, 9.538, 16.807], [7.263, 5.255, 10.061], [3.182, 6.198, 11.89], [4.356, 5.143, 9.801], [3.86, 3.095, 8.37], [1.38, 1.75, 6.941], [6.755, 5.609, 5.489], [2.41, 3.647, 12.57], [4.557, 7.66, 9.727], [10.026, 8.776, 5.495], [5.055, 3.831, 6.23], [6.976, 3.985, 12.307], [8.737, 1.028, 10.245], [8.08, 2.36, 7.936], [4.555, 6.412, 10.767], [10.04, 6.396, 11.535], [0.518, 7.729, 11.814], [10.437, 7.407, 7.694], [6.499, 1.24, 12.415], [5.292, 5.45, 6.162], [2.692, 6.386, 6.513], [2.516, 0.629, 9.617], [8.342, 5.941, 9.122], [5.802, 6.33, 11.795], [9.782, 5.935, 9.98], [0.071, 2.704, 6.855], [8.96, 0.892, 5.878], [2.001, 4.456, 10.081], [1.738, 1.285, 14.633], [0.547, 5.289, 12.154], [0.616, 9.212, 11.097], [9.948, 10.167, 6.346], [8.339, 5.241, 7.681], [8.464, 3.611, 5.663], [7.551, 1.534, 9.245], [0.15, 10.49, 11.947], [1.866, 9.71, 10.178], [4.666, 2.885, 11.938], [4.161, 2.634, 6.847], [5.199, 0.071, 7.996], [8.218, 5.172, 6.062], [0.951, 0.298, 6.343], [2.693, 2.35, 6.176], [10.4, 7.28, 6.063], [2.547, 5.174, 7.606], [3.906, 0.121, 8.975], [9.905, 8.955, 10.11], [8.208, 7.57, 8.963], [5.4, 6.366, 7.529], [3.919, 6.022, 5.479], [6.625, 0.3, 8.704], [1.715, 1.569, 8.505], [0.606, 2.325, 14.154], [4.995, 1.237, 6.87], [9.597, 8.398, 8.694], [3.162, 4.442, 8.934], [3.12, 7.67, 7.407], [1.366, 6.71, 5.661], [7.191, 5.454, 11.673], [0.187, 4.899, 18.696], [1.82, 9.738, 24.517], [1.821, 6.24, 24.521], [2.214, 1.618, 16.141], [3.981, 4.399, 20.438], [1.819, 2.738, 24.517], [6.558, 9.447, 19.008], [8.332, 1.713, 18.958], [4.046, 0.977, 20.272], [2.86, 5.99, 19.985], [3.027, 2.706, 20.214], [5.356, 6.234, 20.92], [9.195, 2.179, 16.797], [4.226, 4.49, 22.508], [0.147, 8.032, 18.786], [9.475, 4.496, 22.506], [2.971, 7.989, 24.093], [8.189, 6.265, 20.755], [2.856, 9.874, 20.429], [9.479, 7.988, 22.508], [4.079, 8.026, 13.098], [2.968, 0.988, 24.09], [6.746, 0.991, 22.704], [1.415, 6.444, 18.562], [0.385, 9.738, 22.988], [5.636, 6.24, 22.992], [3.945, 7.983, 20.318], [9.303, 7.968, 20.317], [9.472, 0.995, 22.505], [1.5, 4.49, 22.703], [9.512, 9.742, 24.456], [9.51, 2.743, 24.457], [7.877, 4.319, 19.284], [9.513, 6.24, 24.463], [5.362, 9.562, 20.801], [0.21, 6.354, 20.87], [1.506, 9.739, 18.78], [6.527, 2.814, 19.136], [6.75, 4.491, 22.702], [5.368, 7.775, 18.919], [3.055, 0.734, 18.21], [8.165, 9.819, 20.293], [4.222, 0.99, 22.507], [7.072, 6.24, 24.52], [4.262, 9.741, 24.465], [4.514, 1.417, 16.367], [7.896, 3.38, 15.822], [8.217, 0.99, 24.089], [2.703, 8.129, 18.708], [4.262, 6.238, 24.461], [8.222, 7.989, 24.092], [1.505, 7.989, 22.701], [2.968, 4.488, 24.091], [7.069, 2.742, 24.518], [6.752, 7.988, 22.703], [5.632, 2.741, 22.991], [7.071, 9.739, 24.518], [9.521, 0.86, 20.442], [10.388, 0.805, 18.5], [5.633, 9.739, 22.992], [10.281, 2.748, 20.845], [0.229, 9.77, 20.757], [0.383, 2.74, 22.988], [5.318, 4.525, 18.942], [8.22, 4.49, 24.091], [1.497, 0.989, 22.701], [9.617, 4.655, 20.321], [0.385, 6.241, 22.992], [5.517, 2.756, 20.907], [6.709, 6.139, 19.389], [4.227, 7.996, 22.51], [4.259, 2.74, 24.46], [9.131, 3.594, 14.329], [6.823, 10.434, 12.589], [6.322, 2.736, 17.177], [6.728, 7.425, 15.866], [8.992, 6.707, 15.511], [7.859, 7.772, 18.823], [6.451, 9.533, 16.991], [3.331, 6.925, 13.264], [7.423, 5.241, 16.394], [8.135, 10.1, 12.419], [9.995, 7.59, 15.334], [9.35, 1.58, 17.974], [5.661, 2.088, 16.136], [5.865, 9.484, 12.797], [5.21, 8.967, 15.026], [0.671, 7.097, 14.788], [6.18, 8.68, 15.998], [6.365, 2.305, 14.986], [0.653, 9.596, 15.696], [1.951, 6.241, 16.614], [9.932, 8.914, 15.596], [3.273, 1.248, 16.948], [5.706, 0.9, 19.085], [1.082, 10.306, 14.6], [9.872, 2.665, 13.694], [2.793, 6.331, 14.315], [1.795, 6.553, 15.327], [7.719, 6.503, 15.962], [5.076, 8.834, 13.697], [9.309, 2.082, 12.57]]}, "structure_after_r2SCAN": {"cell_angstrom": [10.5, 10.5, 30.0], "elements": "O Si O Si O O O Si Si Si Si O O O O O O O Si O O O O O O O O Si Si O O O Si Si Si Si O O O O O Si O Si Si O O Si O O O Si Si Si O O Si O O O O O O O O O O Si Si O O Si O O O O Hf O Hf O Hf O O O O O O O Hf O O O O Hf O Hf Hf Hf Hf Hf O O O O O O O O Hf Hf O O O O O O O O Hf Hf O O Hf O Hf O O Hf O Hf O Hf O O Hf O Hf O Hf Hf O Hf O O O B O O O O O B O O B B B O O O B O B O O B O O B O B B B O", "tags": "111000110111011110001100110111010010110011110001111000000001000001000001122112111111121221121221221122221211112111222112122222222112112122121122111111111111111111111111111111", "positions_angstrom": [[8.528, 6.239, 12.178], [3.168, 2.22, 12.264], [6.613, 2.471, 10.181], [8.991, 2.382, 6.582], [5.299, 9.043, 7.481], [9.316, 6.219, 5.496], [2.757, 1.298, 13.506], [9.239, 0.707, 11.778], [4.609, 7.704, 8.064], [2.01, 4.857, 11.623], [6.255, 2.597, 11.772], [2.63, 1.571, 10.887], [9.418, 9.768, 7.844], [1.494, 9.378, 16.424], [7.254, 5.257, 10.046], [3.159, 6.221, 11.789], [4.366, 5.137, 9.785], [3.86, 3.095, 8.37], [1.38, 1.75, 6.941], [6.755, 5.609, 5.489], [2.527, 3.688, 12.53], [4.558, 7.666, 9.711], [10.026, 8.776, 5.495], [5.055, 3.831, 6.23], [6.912, 3.999, 12.288], [8.773, 1.032, 10.228], [8.08, 2.36, 7.936], [4.556, 6.415, 10.74], [10.045, 6.377, 11.53], [0.533, 7.713, 11.78], [10.437, 7.407, 7.694], [6.703, 1.249, 12.498], [5.292, 5.45, 6.162], [2.692, 6.386, 6.513], [2.507, 0.617, 9.611], [8.342, 5.941, 9.122], [5.794, 6.338, 11.769], [9.784, 5.928, 9.97], [0.071, 2.704, 6.855], [8.96, 0.892, 5.878], [1.985, 4.452, 10.052], [1.53, 1.424, 14.611], [0.558, 5.263, 12.129], [0.632, 9.203, 11.075], [9.948, 10.167, 6.346], [8.339, 5.241, 7.681], [8.464, 3.611, 5.663], [7.559, 1.529, 9.258], [0.207, 10.51, 11.89], [1.875, 9.677, 10.13], [4.679, 2.63, 11.975], [4.161, 2.634, 6.847], [5.199, 0.071, 7.996], [8.218, 5.172, 6.062], [0.951, 0.298, 6.343], [2.693, 2.35, 6.176], [10.4, 7.28, 6.063], [2.547, 5.174, 7.606], [3.906, 0.121, 8.975], [9.907, 8.95, 10.104], [8.208, 7.57, 8.963], [5.4, 6.366, 7.529], [3.919, 6.022, 5.479], [6.625, 0.3, 8.704], [1.715, 1.569, 8.505], [0.571, 2.625, 14.124], [4.995, 1.237, 6.87], [9.597, 8.398, 8.694], [3.162, 4.442, 8.934], [3.12, 7.67, 7.407], [1.366, 6.71, 5.661], [7.176, 5.449, 11.66], [0.262, 4.618, 18.355], [1.901, 9.493, 24.181], [1.902, 5.995, 24.185], [2.139, 1.68, 16.07], [4.094, 4.172, 20.116], [1.899, 2.493, 24.182], [6.651, 9.233, 18.736], [8.375, 1.39, 18.652], [4.097, 0.76, 19.97], [2.968, 5.769, 19.722], [3.104, 2.496, 19.9], [5.483, 5.983, 20.548], [9.213, 2.13, 16.558], [4.306, 4.245, 22.172], [0.221, 7.826, 18.43], [9.555, 4.251, 22.17], [3.052, 7.744, 23.757], [8.298, 6.009, 20.314], [2.955, 9.632, 20.081], [9.559, 7.743, 22.172], [4.045, 8.101, 12.872], [3.048, 0.744, 23.754], [6.826, 0.746, 22.368], [1.453, 6.198, 18.386], [0.466, 9.493, 22.652], [5.716, 5.995, 22.656], [4.062, 7.723, 19.98], [9.38, 7.739, 19.962], [9.552, 0.75, 22.169], [1.581, 4.245, 22.367], [9.592, 9.497, 24.12], [9.59, 2.498, 24.121], [7.996, 3.985, 18.976], [9.594, 5.995, 24.127], [5.455, 9.299, 20.486], [0.323, 6.13, 20.486], [1.618, 9.496, 18.433], [6.616, 2.526, 18.913], [6.83, 4.246, 22.366], [5.469, 7.55, 18.56], [3.158, 0.562, 17.902], [8.264, 9.566, 20.009], [4.302, 0.745, 22.171], [7.153, 5.995, 24.184], [4.343, 9.496, 24.129], [4.455, 1.556, 16.03], [7.895, 3.496, 15.839], [8.297, 0.746, 23.753], [2.772, 7.88, 18.396], [4.343, 5.992, 24.125], [8.302, 7.744, 23.756], [1.586, 7.744, 22.366], [3.048, 4.243, 23.756], [7.15, 2.497, 24.183], [6.833, 7.744, 22.367], [5.712, 2.496, 22.655], [7.152, 9.494, 24.182], [9.63, 0.606, 20.106], [10.451, 0.595, 18.114], [5.714, 9.494, 22.656], [10.37, 2.492, 20.508], [0.342, 9.537, 20.399], [0.463, 2.495, 22.652], [5.423, 4.235, 18.615], [8.3, 4.246, 23.755], [1.577, 0.744, 22.365], [9.714, 4.39, 19.983], [0.465, 5.996, 22.656], [5.57, 2.516, 20.611], [6.826, 5.873, 18.937], [4.308, 7.75, 22.174], [4.34, 2.494, 24.124], [8.987, 3.708, 14.234], [6.924, 10.41, 12.553], [6.455, 2.458, 16.96], [6.939, 7.408, 15.544], [9.15, 6.521, 15.683], [7.954, 7.578, 18.446], [6.532, 9.46, 16.725], [3.336, 6.986, 13.132], [7.399, 5.355, 16.69], [8.228, 10.044, 12.371], [10.06, 7.463, 15.319], [9.397, 1.389, 17.666], [5.625, 2.206, 15.857], [5.908, 9.506, 12.675], [5.222, 8.787, 14.841], [0.708, 7.024, 14.688], [6.269, 8.589, 15.758], [6.249, 2.753, 14.759], [0.531, 9.593, 15.53], [2.015, 6.021, 16.436], [9.883, 8.795, 15.47], [3.28, 1.244, 16.718], [5.763, 0.655, 18.818], [0.607, 10.599, 14.604], [9.809, 2.806, 13.654], [2.87, 6.387, 14.194], [1.844, 6.466, 15.204], [7.831, 6.516, 16.04], [5.092, 8.815, 13.519], [9.35, 2.106, 12.546]]}, "run_times": ["melt and quench of 2 cells with the learned potential PET-MAD, 64 runs (174 atoms): 2,327 to 4,877 s each on 4 vCPUs (AMD EPYC, Intel Xeon).", "r²SCAN relaxation, 128 runs (174 atoms): 106 to 581 s each on 16 vCPUs (AMD EPYC, Intel Xeon).", "HSE06 single point, 4 runs (174 atoms): 406 to 969 s each on 16 vCPUs (AMD EPYC, Intel Xeon)."]}